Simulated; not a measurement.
{"formula": "Cu2CdGeTe2S2", "space_group": "C2", "property": "Seebeck coefficient against doping and temperature", "of": {"carriers": "holes"}, "method": {"name": "Boltzmann equation at a constant relaxation time, on HSE06's bands with spin–orbit coupling, as our own script fitted them to its levels and r²SCAN's", "program": "The DFT code and BoltzTraP2 26.3.1", "known_error": "In our tests on 16 doped crystals with gaps under 1 eV in r²SCAN, it missed 66 measured coefficients by 20 μV/K in the median, and nine in ten by under 70."}, "notes": ["BoltzTraP2 interpolated the bands from 359 k-points that symmetry leaves distinct, and misses further points near the edges by about 2 meV.", "Each mass is that of one parabolic band with as many holes and the same conductivity or Seebeck coefficient.", "The values without an axis are for grains of all orientations side by side. In so low a symmetry the axes are the conductivity's principal ones, which are found anew at each doping and temperature.", "While one sign of carrier conducts, the coefficient depends on how the relaxation time changes with energy, and not on its length. The second set of values has scattering in proportion to the density of states, which in doped crystals missed measurements by more, nearly always falling short, and sometimes had the wrong sign.", "Doping only moves the Fermi level in the static crystal's bands, which is crude at 10²¹ per cm³. Phonon drag and polarons are left out, and whether the crystal can be so doped or so heated isn't calculated.", "The remaining notes are on the crystal's structure and ground state.", "r²SCAN puts Cu's and Ag's filled d levels too high, so such a compound's gap is typically 0.6 to 1.1 eV too narrow, and can close."], "caution": "Some of these results are doubtful; see the notes after them.", "structure": {"cell": {"a": 12.505, "b": 5.831, "c": 5.839, "beta": 116.08}, "sites": [["Cu", "4c", 0.2502, 0, 0.3031], ["Cd", "2a", 0, 0.479, 0], ["Ge", "2b", 0, 0.0397, 0.5], ["Te", "4c", 0.142, 0.7794, 0.8721], ["S", "4c", 0.1306, 0.2427, 0.3984]], "relaxed_in": "r²SCAN", "starting_structure": "a calculated one from the Open Quantum Materials Database"}, "values": {"net_doping_per_cm3": [1e+18, 1e+19, 1e+20, 1e+21], "seebeck_coefficient_microvolt_per_K": {"300 K": [404, 221, 109, 56], "600 K": [560, 367, 206, 103], "900 K": [636, 463, 280, 138]}, "seebeck_coefficient_with_scattering_by_density_of_states_microvolt_per_K": {"300 K": [315, 132, 27, -2], "600 K": [436, 243, 87, 18], "900 K": [347, 322, 147, 40]}, "seebeck_coefficient_by_axis_microvolt_per_K": {"best conducting": {"300 K": [390, 204, 90, 58], "600 K": [531, 338, 181, 106], "900 K": [613, 433, 254, 140]}, "second": {"300 K": [418, 239, 120, 48], "600 K": [579, 385, 217, 90], "900 K": [649, 475, 289, 124]}, "third": {"300 K": [442, 262, 138, 66], "600 K": [609, 415, 240, 119], "900 K": [661, 504, 315, 156]}}, "conductivity_over_relaxation_time_1e18_per_ohm_m_s": {"300 K": [0.064, 0.6, 4.4, 34], "600 K": [0.046, 0.46, 4.1, 32], "900 K": [0.039, 0.38, 3.6, 30]}, "conductivity_over_relaxation_time_by_axis_1e18_per_ohm_m_s": {"best conducting": {"300 K": [0.11, 1.1, 6.2, 39], "600 K": [0.069, 0.67, 5.4, 37], "900 K": [0.05, 0.49, 4.4, 34]}, "second": {"300 K": [0.055, 0.53, 4.6, 37], "600 K": [0.046, 0.46, 4.4, 35], "900 K": [0.042, 0.41, 4.0, 31]}, "third": {"300 K": [0.022, 0.22, 2.3, 25], "600 K": [0.024, 0.24, 2.4, 25], "900 K": [0.025, 0.24, 2.4, 23]}}, "undoped_seebeck_coefficient_microvolt_per_K": {"600 K": -470, "900 K": -313}, "undoped_seebeck_coefficient_with_scattering_by_density_of_states_microvolt_per_K": {"600 K": -792, "900 K": -529}, "undoped_seebeck_coefficient_by_axis_microvolt_per_K": {"best conducting": {"600 K": -344, "900 K": -297}, "second": {"600 K": -476, "900 K": -265}, "third": {"600 K": -620, "900 K": -384}}, "undoped_conductivity_over_relaxation_time_1e18_per_ohm_m_s": {"600 K": 0.00023, "900 K": 0.011}, "undoped_conductivity_over_relaxation_time_by_axis_1e18_per_ohm_m_s": {"best conducting": {"600 K": 0.00026, "900 K": 0.011}, "second": {"600 K": 0.00024, "900 K": 0.011}, "third": {"600 K": 0.0002, "900 K": 0.01}}, "undoped_carriers_of_each_sign_per_cm3": {"600 K": 1100000000000000.0, "900 K": 6.9e+16}, "fermi_level_below_the_valence_band_top_eV": {"300 K": [-0.05, 0.01, 0.11, 0.31], "600 K": [-0.19, -0.06, 0.08, 0.29], "900 K": [-0.36, -0.18, 0.01, 0.26]}, "conductivity_mass_in_electron_masses": {"300 K": [0.44, 0.47, 0.64, 0.84], "600 K": [0.61, 0.62, 0.69, 0.88], "900 K": [0.74, 0.74, 0.78, 0.95]}, "seebeck_mass_in_electron_masses": {"300 K": [0.5, 0.53, 0.86, 1.9], "600 K": [0.84, 0.87, 1.1, 1.9], "900 K": [1.2, 1.2, 1.3, 1.8]}, "highest_power_factor_over_relaxation_time_1e10_W_per_m_K2_s": {"300 K": 11, "600 K": 34, "900 K": 57}, "doping_at_that_power_factor_per_cm3": {"300 K": 1e+21, "600 K": 1e+21, "900 K": 1e+21}, "seebeck_coefficient_at_that_power_factor_microvolt_per_K": {"300 K": 56, "600 K": 103, "900 K": 138}, "with_a_coefficient_of_at_least_100_microvolt_per_K": {"highest_power_factor_over_relaxation_time_1e10_W_per_m_K2_s": {"300 K": 5.8}, "doping_at_that_power_factor_per_cm3": {"300 K": 1e+20}, "seebeck_coefficient_at_that_power_factor_microvolt_per_K": {"300 K": 100}}, "gap_of_these_bands_eV": 0.97}, "ground_state": {"method": "r²SCAN", "program": "dft", "energy_above_hull_meV_per_atom": 41, "magnetic_order": "none"}, "notes_on_the_results": {"notes": ["The bands are r²SCAN's, corrected by a fit to HSE06's own levels at 40 k-points. Near the edges the fit misses a point that is left out of it by about 7 meV, on average.", "The bands have a gap of 0.97 eV, against a gap of 0.36 eV in r²SCAN with spin–orbit coupling. HSE06 was made self-consistent on a thin k-mesh, which can widen a narrow gap by about 0.05 eV.", "Within 0.3 eV of their top, the valence bands have maxima at Γ (one valley) and at Γ (one valley, in one spin–orbit branch, 0.12 eV lower). Where the coupling parts the spins, a valley that is named for a point may lie beside it.", "The undoped crystal's own electrons and holes change the coefficient by 10 μV/K or more up to 10¹⁸ per cm³ at 900 K, and the second set's often at heavier doping and lower temperature too. Those values hang on the gap, and on giving electrons and holes the same relaxation time.", "The undoped values hang on the gap, and the coefficient above all on the assumption that electrons and holes have the same relaxation time. At 600 and 900 K they hold only for a perfect crystal, since a real one's defects can outnumber so few carriers. At 300 K the gap is too wide for the sums to give them.", "The highest power factor is sought among the dopings of 10¹⁷ to 10²¹ per cm³ that give the coefficient the carriers' own sign, and leave the Fermi level within 0.5 eV of the gap. At 300, 600 and 900 K it is still rising at one of those limits. At 300 K its coefficient is under 100 μV/K in size, so the carriers' own conduction of heat would leave a poor thermoelectric."]}, "run_times": {"this_property": ["r²SCAN+SOC single point with band energies, 7 runs (8 atoms, 96 k-points): from 20 s (bands at 10 k-points) to 57 s (bands at 120 k-points) on 16 vCPUs (AMD EPYC), summing to 4.3 min.", "Gaussian-process model of a hybrid's correction to the bands, 3 runs: 2 s each on 4 vCPUs (AMD EPYC), summing to 6 s.", "HSE06+SOC single point with band energies, 2 runs (8 atoms, 3×3×3 k-mesh, light settings): 3.7 min (bands at 18 k-points) and 3.9 min (bands at 12 k-points) on 16 vCPUs (AMD EPYC).", "BoltzTraP2, band interpolation and Boltzmann transport (8 atoms, 8 bands, 359 irreducible k-points): 15 s on 4 vCPUs (AMD EPYC).", "BoltzTraP2, band interpolation and search for valleys (8 atoms, 8 bands, 359 irreducible k-points): 13 s on 4 vCPUs (AMD EPYC).", "Together these used 3.2 vCPU-hours."]}}